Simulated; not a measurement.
{"formula": "C5H16ClN2O4PPd", "space_group": "P-1", "property": "band gap", "method": {"name": "HSE06, without phonons or spin–orbit coupling, but for the values that name the coupling", "program": "dft", "known_error": "In our tests on crystals of molecules or rare-gas atoms, HSE06's gap was 2 to 4.6 eV narrower than our G₀W₀'s and 3.8 narrower than one measured band gap, though 0.3 above one edge of absorption."}, "notes": ["If this gap lies between the filled and the empty d levels of Pd, excitations within that shell can absorb light far below it."], "values": {"band_gap_eV": 4.02, "gap_type": "direct", "valence_top_at": "Γ", "conduction_bottom_at": "Γ", "least_direct_gap_eV": 4.02, "band_gap_with_spin_orbit_eV": 4.0}, "structure": {"cell": {"a": 7.105, "b": 7.825, "c": 10.283, "alpha": 98.18, "beta": 99.26, "gamma": 94.74}, "sites": [["N", "2i", 0.1832, 0.2521, 0.171], ["N", "2i", 0.2633, 0.1542, 0.9216], ["H", "2i", 0.0111, 0.3955, 0.3696], ["H", "2i", 0.0362, 0.2512, 0.1551], ["H", "2i", 0.0435, 0.3154, 0.9259], ["H", "2i", 0.1309, 0.9719, 0.5926], ["H", "2i", 0.2053, 0.4047, 0.5034], ["H", "2i", 0.1944, 0.0919, 0.8299], ["H", "2i", 0.2071, 0.5142, 0.1331], ["H", "2i", 0.2265, 0.5345, 0.3783], ["H", "2i", 0.2616, 0.4174, 0.8955], ["H", "2i", 0.4067, 0.1673, 0.918], ["H", "2i", 0.4163, 0.4072, 0.1293], ["H", "2i", 0.3926, 0.1829, 0.6285], ["H", "2i", 0.4162, 0.7884, 0.2753], ["H", "2i", 0.4677, 0.8131, 0.7125], ["H", "2i", 0.4736, 0.5868, 0.6627], ["H", "2i", 0.4831, 0.7305, 0.5454], ["Pd", "2i", 0.2268, 0.0201, 0.0693], ["C", "2i", 0.1673, 0.4085, 0.3966], ["C", "2i", 0.1994, 0.3286, 0.9537], ["C", "2i", 0.2522, 0.2624, 0.3183], ["C", "2i", 0.2606, 0.3907, 0.1021], ["C", "2i", 0.4708, 0.2837, 0.3507], ["P", "2i", 0.1611, 0.0479, 0.3517], ["O", "2i", 0.0632, 0.9501, 0.671], ["O", "2i", 0.2083, 0.9138, 0.2405], ["O", "2i", 0.2404, 0.0214, 0.4909], ["O", "2i", 0.4648, 0.2636, 0.7042], ["Cl", "2i", 0.2759, 0.7611, 0.9466]], "relaxed_in": "r²SCAN+rVV10", "starting_structure": "a measured one from the Crystallography Open Database"}, "ground_state": {"method": "r²SCAN+rVV10", "program": "dft", "energy_above_hull_meV_per_atom": 131, "band_gap_eV": 2.51, "magnetic_order": "none"}, "notes_on_the_results": {"notes": ["The gap with spin–orbit coupling is HSE06's, less the 0.02 eV that the coupling takes from the gap in r²SCAN on this structure."]}, "run_times": {"this_property": ["HSE06 single point with band energies (60 atoms, 18 k-points, bands at 6 k-points): 19 s on 32 vCPUs (AMD EPYC).", "r²SCAN single point, 2 runs (60 atoms): 8 s (18 k-points) and 12 s (72 k-points) on 16 vCPUs.", "r²SCAN single point with band energies, 2 runs (60 atoms, 18 k-points): 11 s (bands at 16 k-points) and 16 s (bands at 80 k-points) on 16 vCPUs.", "r²SCAN+SOC single point with band energies (60 atoms, 18 k-points, with a search for the band edges over many further k-points): 18 s on 16 vCPUs (AMD EPYC).", "Together these used 27 vCPU-minutes.", "Of these, the runs added for a study of the band edges with spin–orbit coupling (methods run: r²SCAN, r²SCAN+SOC) used 17 vCPU-minutes.", "A calculation may also rest on runs that weren't added for it."]}}